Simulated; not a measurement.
{"formula": "C12H6N4O2S2", "space_group": "P2_1/c", "property": "orbital make-up of the electronic states", "method": {"name": "r²SCAN+rVV10, with Löwdin's projections of the states", "program": "our DFT code", "known_error": "In our tests on 61 crystals, our DFT code and VASP agreed within 0.05 eV on a centre and 1 point on a share nine times in ten, but another choice of orbitals often changes a share by 10 to 60% of itself, and typically moves a centre by 0.1 eV, or by 0.3 for an early metal's d and 0.7 for a metal's p."}, "notes": ["Our DFT code projects the states on free atoms' orbitals, made orthogonal by Löwdin's method, and our own script averages over energy, so counts and shares are approximate.", "A shell's centre is the mean energy of the middle 80% of its filled states, over all its element's atoms, and its marks are the means around their 10% and 90% points. Its count includes its share of the bonds, so a formally empty shell has one too.", "What a shell has below the lowest energy that is counted, as in the 2s bands of N, O and F, is left out, so its count can be short.", "Energies are from the valence-band top, and states are counted down to −12 eV. A shell may have gaps between its marks, so its centre is a mean and needn't be a level. Weight in a distant band can pull a mark far out, and the centre too.", "The shares of the highest filled and the lowest empty state are means over any states that are degenerate with them. Those within 0.3 eV can differ, since a flatter band nearby can outweigh that state.", "The rest of the states lies in shells that aren't named, such as most elements' outer s, or in no orbital, as between the atoms.", "The remaining notes are on the crystal's structure and ground state.", "In a crystal of molecules, the gap in r²SCAN+rVV10 was typically 35 to 45% narrower than by G₀W₀ in our tests."], "structure": {"cell": {"a": 3.764, "b": 15.518, "c": 9.959, "beta": 96.91}, "sites": [["C", "4e", 0.0894, 0.0351, 0.036], ["C", "4e", 0.0932, 0.1967, 0.4562], ["C", "4e", 0.1505, 0.1079, 0.4757], ["C", "4e", 0.2406, 0.1643, 0.0805], ["C", "4e", 0.245, 0.2447, 0.5651], ["C", "4e", 0.3417, 0.0892, 0.5984], ["H", "4e", 0.0523, 0.7248, 0.1333], ["H", "4e", 0.057, 0.0598, 0.4014], ["H", "4e", 0.4264, 0.0277, 0.6414], ["O", "4e", 0.0298, 0.1161, 0.9879], ["N", "4e", 0.3143, 0.0324, 0.1456], ["N", "4e", 0.4155, 0.1164, 0.1745], ["S", "4e", 0.453, 0.1795, 0.6913]], "relaxed_in": "r²SCAN+rVV10", "starting_structure": "a measured one from the Crystallography Open Database"}, "values": {"filled_shells": {"C 2p": {"electrons_per_atom": 2.5, "centre_eV": -5.22, "lower_mark_eV": -9.3, "upper_mark_eV": -1.0}, "H 1s": {"electrons_per_atom": 0.7, "centre_eV": -6.48, "lower_mark_eV": -9.4, "upper_mark_eV": -4.2}, "O 2p": {"electrons_per_atom": 3.9, "centre_eV": -6.5, "lower_mark_eV": -9.9, "upper_mark_eV": -3.4}, "N 2p": {"electrons_per_atom": 3.3, "centre_eV": -4.26, "lower_mark_eV": -9.8, "upper_mark_eV": -1.7}, "S 3p": {"electrons_per_atom": 3.7, "centre_eV": -3.61, "lower_mark_eV": -7.4, "upper_mark_eV": -1.2}}, "shares_within_0.3_eV_of_the_valence_band_top_percent": {"C 2p": 70, "N 2p": 25, "S 3p": 3, "O 2p": 1, "the rest": 1}, "shares_within_0.3_eV_of_the_conduction_band_bottom_percent": {"C 2p": 54, "N 2p": 24, "O 2p": 14, "S 3p": 5, "the rest": 3}, "shares_of_the_highest_filled_state_percent": {"C 2p": 71, "N 2p": 23, "S 3p": 4, "O 2p": 1, "the rest": 1}, "shares_of_the_lowest_empty_state_percent": {"C 2p": 52, "N 2p": 28, "O 2p": 13, "S 3p": 5, "the rest": 2}}, "ground_state": {"method": "r²SCAN+rVV10", "program": "our DFT code", "energy_above_hull_meV_per_atom": 347, "magnetic_order": "none"}, "run_times": {"this_property": ["Our DFT code, r²SCAN+rVV10 single point with density of states (52 atoms, 63 k-points, 360-point k-mesh for the density of states): 2.5 min on 16 vCPUs (Intel Xeon)."]}}